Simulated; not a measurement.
{"formula": "Ba4In2O7", "space_group": "Cmcm", "property": "spin–orbit splittings at the band edges", "method": {"name": "r²SCAN with spin–orbit coupling", "program": "dft", "known_error": "In our tests on 11 semiconductors with no atom heavier than tellurium, r²SCAN's split-off energies were typically 5% under the measured ones (in Carrier and Wei, arXiv:cond-mat/0403409), while its gaps are usually too narrow, and its spin splittings have had only one test against measurement (Sakano et al., arXiv:1205.3005)."}, "notes": ["The bands, and so the gap, were made self-consistent with spin–orbit coupling, with no atom moved.", "The crystal has an inversion, which with time reversal keeps every level twofold, so no band's spins are split.", "Coordinates of k are in the reciprocal axes of the conventional cell.", "The remaining notes are on the crystal's structure and ground state.", "The gap of an oxide of Zn, Cd, In or tetravalent Sn in r²SCAN+rVV10 is often half the real one."], "caution": "The crystal's structure or ground state is in some doubt; see the notes after the results.", "values": {"r²SCAN_gap_without_the_coupling_eV": 2.07, "r²SCAN_gap_with_the_coupling_eV": 2.08, "valence_top_at": "near k = (0, 1, 0.25)", "conduction_bottom_at": "Γ", "valence_spin_splitting_meV": 0, "valence_spin_splitting_coefficient_α_eV_Å": 0, "conduction_spin_splitting_meV": 0, "conduction_spin_splitting_coefficient_α_eV_Å": 0}, "structure": {"cell": {"a": 5.9, "b": 27.827, "c": 5.913}, "sites": [["Ba", "4c", 0, 0.0483, 0.25], ["Ba", "4c", 0, 0.1857, 0.25], ["Ba", "4c", 0, 0.3135, 0.25], ["Ba", "4c", 0, 0.4473, 0.25], ["In", "4c", 0, 0.611, 0.25], ["In", "4c", 0, 0.8754, 0.25], ["O", "4c", 0, 0.5369, 0.25], ["O", "4c", 0, 0.7941, 0.25], ["O", "4c", 0, 0.9545, 0.25], ["O", "16h", 0.2429, 0.3714, 0.5068]], "relaxed_in": "r²SCAN+rVV10", "starting_structure": "a calculated one from the Alexandria database"}, "ground_state": {"method": "r²SCAN+rVV10", "program": "dft", "energy_above_hull_meV_per_atom": 89, "magnetic_order": "none"}, "notes_on_the_results": {"notes": ["Without the coupling, neither edge is a threefold level that lies clear of the other bands, so no split-off energy is given.", "The remaining notes are on the crystal's structure and ground state.", "Learned potentials relaxed some other structures of this formula and put them higher, and DFT didn't calculate them, so one may still be lower."]}, "run_times": {"this_property": ["r²SCAN single point (26 atoms, 20 k-points): 11 s on 4 vCPUs (Intel Xeon 6975P-C).", "r²SCAN single point (26 atoms, 80 k-points): 13 s on 16 vCPUs (AMD EPYC).", "r²SCAN single point with band energies (26 atoms, 20 k-points, bands at 40 k-points): 10 s on 16 vCPUs (AMD EPYC).", "r²SCAN single point with band energies (26 atoms, 20 k-points, bands at 18 k-points): 19 s on 4 vCPUs (Intel Xeon 6975P-C).", "r²SCAN+SOC single point with band energies (26 atoms, 20 k-points, with a search for the band edges over many further k-points): 37 s on 16 vCPUs (AMD EPYC).", "Together these used 18 vCPU-minutes."]}}